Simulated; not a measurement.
{"formula": "AgInTeSe", "space_group": "I2_12_12_1", "property": "relaxed structure and formation energy", "method": {"name": "r²SCAN+rVV10", "program": "dft", "known_error": "On compounds with a large volume per atom in our tests, it missed measured formation enthalpies by 0.06 eV per atom and volumes by 1.7% on average. Its competing phases and elements may have used any of our builds. Put on one zero, their energies agreed within 0.13 meV per atom in nine of ten, but about one magnetic run in fifty ended in another state."}, "notes": ["A learned potential took the relaxation's first steps, and DFT finished it. No distortion of lower symmetry was looked for, except any that an order of spins or orbitals brings, so the crystal may be unstable against one.", "The values with spin–orbit coupling rest on a further run, with no atom moved. All the others leave it out.", "The hull is built from a list of measured and predicted phases of these elements, in the same method. Most of those were relaxed by a learned potential and then loosely by DFT, which in a few left the potential's cell as it was.", "In our tests the cohesive energies of 22 transition metals missed by 0.4 eV per atom on average, and a compound carries its elements' errors in proportion.", "The formation energy is relative to fcc Ag, fcc In, trigonal Te and trigonal Se.", "Our list of phases has no other structure of this formula, so none was compared.", "The relaxed crystal is itself among the listed phases, one from the Materials Project.", "r²SCAN+rVV10 puts Cu's and Ag's filled d levels too high, so such a compound's gap is typically 0.6 to 1.1 eV too narrow, and can close.", "With spin–orbit coupling a gap in r²SCAN+rVV10 is usually too narrow, so it needn't be nearer the real one than the gap without."], "caution": "Some of these results are doubtful; see the notes after them.", "structure": {"cell": {"a": 6.239, "b": 6.37, "c": 12.242}, "sites": [["Ag", "4c", 0, 0.25, 0.1101], ["In", "4c", 0, 0.25, 0.6203], ["Te", "4a", 0.7618, 0, 0.25], ["Se", "4b", 0.25, 0.9871, 0]], "relaxed_in": "r²SCAN+rVV10", "before_relaxation": {"source": "a calculated one from the Materials Project", "space_group": "I2_12_12_1", "cell": {"a": 6.403, "b": 6.457, "c": 12.469}, "sites": [["Ag", "4c", 0, 0.25, 0.1188], ["In", "4c", 0, 0.25, 0.6162], ["Te", "4a", 0.7543, 0, 0.25], ["Se", "4b", 0.25, 0.9939, 0]]}}, "values": {"formation_energy_eV_per_atom": -0.401, "energy_above_hull_meV_per_atom": 11, "cohesive_energy_eV_per_atom": 3.16, "band_gap_eV": 0.46, "gap_is_direct": true, "least_direct_gap_eV": 0.46, "density_g_per_cm3": 5.86, "volume_Å3_per_atom": 30.41, "magnetic_order": "none", "formation_energy_with_spin_orbit_eV_per_atom": -0.397, "band_gap_with_spin_orbit_eV": 0.33, "least_direct_gap_with_spin_orbit_eV": 0.33, "dimensions_of_bonding": 3, "is_polar": false, "nearest_neighbours_Å": {"In–Se": 2.62, "Ag–Se": 2.66, "Ag–Te": 2.77}, "neighbours": {"Ag": "2 Se at 2.66 Å and 2 Te at 2.77 Å [AgSe₂Te₂ tetrahedron, angles 104 to 119°]", "In": "2 Se at 2.62 Å and 2 Te at 2.78 Å [InSe₂Te₂ tetrahedron]", "Te": "2 Ag at 2.77 Å and 2 In at 2.78 Å", "Se": "2 In at 2.62 Å and 2 Ag at 2.66 Å"}, "lowest_mixture_of_other_formulas": [{"formula": "AgIn3Se5", "space_group": "P1", "share_of_atoms": 0.45, "formation_energy_eV_per_atom": -0.6, "structure_is_by_analogy": true}, {"formula": "AgInTe2", "space_group": "I-42d", "share_of_atoms": 0.4, "formation_energy_eV_per_atom": -0.325, "structure_is_from": "the Materials Project"}, {"formula": "Ag2Te", "space_group": "P2_1/c", "share_of_atoms": 0.15, "formation_energy_eV_per_atom": -0.081, "structure_is_from": "the Materials Project"}], "energy_above_that_mixture_meV_per_atom": 11}, "notes_on_the_results": {"notes": ["With a gap as narrow as this crystal's, r²SCAN+rVV10 can put the wrong valley lowest, as it does in Ge.", "Through its 2 Te and 2 Se, Ag shares corners with 4 Ag (Ag–Se/Te–Ag 102 to 115°) and 8 In. Through its 2 Te and 2 Se, In shares corners with 8 Ag and 4 In (In–Se/Te–In 108 to 110°).", "No moments survive from a start with parallel spins.", "The band gap is direct, at Γ.", "Spin–orbit coupling changes the gap by at most a third, and on average narrows the direct gaps by under a third of the least one, so the bands are taken not to be inverted by it."]}, "run_times": {"relaxation_and_ground_state": ["r²SCAN+rVV10 single point, 4 runs (8 atoms): from 12 s (36 k-points, spin-polarised) to 18 s (6×6×6 k-mesh) on 4 vCPUs, summing to 60 s.", "r²SCAN+rVV10 relaxation (8 atoms, 75 k-points, 5 steps): 24 s on 4 vCPUs (AMD EPYC).", "r²SCAN+rVV10 single point with band energies (8 atoms, 96 k-points, bands at 95 k-points): 13 s on 16 vCPUs (AMD EPYC).", "r²SCAN+rVV10 single point with band energies (8 atoms, 96 k-points, bands at 4 k-points): 11 s on 4 vCPUs (AMD EPYC).", "r²SCAN+rVV10+SOC single point with band energies, 2 runs (8 atoms, 48 k-points): 16 s (bands at 8 k-points) and 21 s (with a search for the band edges over many further k-points) on 16 vCPUs (AMD EPYC).", "Together these used 20 vCPU-minutes."]}}